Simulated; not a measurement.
{"formula": "BiGaCl4", "space_group": "C2/c", "property": "Bader charges", "method": {"name": "r²SCAN+rVV10, with Bader's analysis of the density", "program": "our DFT code", "known_error": "In our tests on over 100 crystals, our DFT code's and VASP's mean charges of an element differed by 0.01 e in the median, and by about 0.3 e at most, in perchlorates, where our DFT code's match a calculation with all the electrons."}, "notes": ["A Bader charge is not an oxidation state: in a salt it's usually smaller, and in an alloy it also counts how the atoms share the space.", "Our own script averages the atoms' charges, and gives any maximum of the density on a bond between two like atoms of a non-metal or metalloid to those atoms.", "The values leave out spin–orbit coupling.", "The remaining notes are on the crystal's structure and ground state.", "Without spin–orbit coupling, the gap in r²SCAN+rVV10 of a compound of Pb, Bi or Po can be far wider than the real one, as it is in PbTe and Bi₂Te₃.", "With spin–orbit coupling a gap in r²SCAN+rVV10 is usually too narrow, so it needn't be nearer the real one than the gap without."], "values": {"mean_charges_e": {"Bi": 1.74, "Ga": 0.76, "Cl": -0.62}, "mean_basin_volumes_Å3": {"Ga": 24.5, "Bi": 20.4, "Cl": 34.0}}, "structure": {"cell": {"a": 7.603, "b": 17.118, "c": 6.53, "beta": 117.59}, "sites": [["Ga", "4e", 0, 0.191, 0.25], ["Bi", "4e", 0, 0.4284, 0.25], ["Cl", "8f", 0.2295, 0.4477, 0.7145], ["Cl", "8f", 0.2365, 0.3193, 0.228]], "relaxed_in": "r²SCAN+rVV10", "starting_structure": "a guess, made by putting other elements into a known structure and scaling its cell"}, "ground_state": {"method": "r²SCAN+rVV10", "program": "our DFT code", "energy_above_hull_meV_per_atom": 170, "magnetic_order": "none"}, "notes_on_the_results": {"notes": ["The basins leave out 4% of the cell, where the density is under 0.001 electrons per bohr³."]}, "run_times": {"this_property": ["Our DFT code, r²SCAN+rVV10 single point with Bader charges (12 atoms, 120 k-points): 25 s on 16 vCPUs (Intel Xeon)."]}}